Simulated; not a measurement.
{"series": "AlH2(N(CH3)3)*, on the clean faces of conductors", "what_changes": "the face", "about": "These values are gathered from the members' own records, and the series may have further members that aren't given here. A pair of members is compared in the methods that have both. The methods disagree on it if two put it in opposite orders, each by more than any stated margin, and it's otherwise too close to tell if one is within that margin. Signs are counted likewise. A percentage is null where the mean size is within the margin. Agreement between methods doesn't show that they're right.", "quantities": [{"quantity": "the energy of Al(solid) + 3 CH4(g) + NH3(g) → AlH2(N(CH3)3)* + 2 H2(g), in eV", "methods_and_checks": ["Plane-wave PAW DFT. rev-vdW-DF2 made the structures and vibrations, from starts that learned potentials proposed, and r²SCAN+rVV10, optB88-vdW and RPBE are single points on those structures. optB88-vdW is close kin to rev-vdW-DF2, so their agreement shows little, and RPBE has no dispersion, so it binds large fragments too weakly. A star marks what is adsorbed. Each fragment is alone in its cell on a clean face, where a film that grows is crowded and rough. Energies are electronic, with no zero-point energy unless they say so. Against 9 binding energies of H, O and small molecules on Ru, Rh and Ir, derived from measurements, the mean absolute error was 0.33 eV (29% of the mean size) in rev-vdW-DF2, 0.49 (43%) in r²SCAN+rVV10, 0.33 (29%) in optB88-vdW and 0.29 (25%) in RPBE. In rev-vdW-DF2, all of them were too strong. RPBE's error is mostly that of NH₃ and two alkanes, which it binds too weakly or not at all. In rev-vdW-DF2, 7 differences between them of over 0.2 eV (0.61 on average) were 25% off, and 100% had the right sign. So rev-vdW-DF2 missed our pass mark (0.2 eV and 25%, with differences under 50% off and 85% right in sign). Trends between faces are barely tested. No measured case had a halogen, a precursor or a large ligand, or was on Mo or a compound. In all 26 whole reactions that were checked against tabulated enthalpies (of metal halides, carbonyls and RuO₄), all four methods put the way from the gaseous precursor to the film too far uphill, by a mean 1.6 to 1.9 eV a molecule (47% to 57% of the mean size). Their spread doesn't show this error, and how it's shared among the steps is unknown."], "members": [{"member": "Al₃Sc(111)", "rev-vdW-DF2": 1.07, "r²SCAN+rVV10": 1.3, "optB88-vdW": 0.88, "RPBE": 2.54}, {"member": "Al₃Ta(110)", "rev-vdW-DF2": 1.28, "r²SCAN+rVV10": 1.4, "optB88-vdW": 1.17, "RPBE": 2.77}, {"member": "Al₃Ti(110)", "rev-vdW-DF2": 1.14, "r²SCAN+rVV10": 1.25, "optB88-vdW": 1.02, "RPBE": 2.62}, {"member": "Co(0001)", "rev-vdW-DF2": 0.11, "r²SCAN+rVV10": 0.37, "optB88-vdW": 0.03, "RPBE": 1.94}, {"member": "CoAl(110)", "rev-vdW-DF2": -0.25, "r²SCAN+rVV10": -0.42, "optB88-vdW": -0.25, "RPBE": 1.39}, {"member": "Cu(111)", "note": "In DFT 1 of its 5 starts didn't stay whole, and the lowest of those became Al(N(CH3)3)* + 2 H*, so this minimum may be a high and short-lived one, whose energy is no guide to how strongly the face binds it.", "rev-vdW-DF2": 1.13, "r²SCAN+rVV10": 1.13, "optB88-vdW": 0.94, "RPBE": 2.79}, {"member": "D0₂₃-ZrAl₃(110)", "rev-vdW-DF2": 1.06, "r²SCAN+rVV10": 1.2, "optB88-vdW": 0.95, "RPBE": 2.52}, {"member": "Ir(111)", "rev-vdW-DF2": -1.46, "r²SCAN+rVV10": -1.79, "optB88-vdW": -1.51, "RPBE": 0.32}, {"member": "IrAl(110)", "note": "It is 0.96 eV higher in rev-vdW-DF2 in the lowest pose found with no bond past the usual limit. In DFT 2 of its 6 starts didn't stay whole, and the lowest of those became Al(N(CH3)3)* + 2 H*, so this minimum may be a high and short-lived one, whose energy is no guide to how strongly the face binds it.", "rev-vdW-DF2": -0.58, "r²SCAN+rVV10": -0.68, "optB88-vdW": -0.67, "RPBE": 0.98}, {"member": "Mo(110)", "note": "In DFT 4 of its 5 starts didn't stay whole, and the lowest of those became Al(N(CH3)3)* + 2 H*, so this minimum may be a high and short-lived one, whose energy is no guide to how strongly the face binds it.", "rev-vdW-DF2": -0.36, "r²SCAN+rVV10": -0.37, "optB88-vdW": -0.47, "RPBE": 1.2}, {"member": "Ni(111)", "rev-vdW-DF2": -0.04, "r²SCAN+rVV10": 0.11, "optB88-vdW": -0.15, "RPBE": 1.79}, {"member": "NiAl(100)", "rev-vdW-DF2": 0.41, "r²SCAN+rVV10": 0.48, "optB88-vdW": 0.25, "RPBE": 1.87}, {"member": "NiAl(110)", "rev-vdW-DF2": 0.85, "r²SCAN+rVV10": 0.87, "optB88-vdW": 0.72, "RPBE": 2.38}, {"member": "Ni₂Al₃(10-11)", "rev-vdW-DF2": 1.04, "r²SCAN+rVV10": 1.17, "optB88-vdW": 0.88, "RPBE": 2.46}, {"member": "Pt(111)", "note": "It has a pose 3.83 eV lower in rev-vdW-DF2 that counts as broken, though its Al–H distance is only 2.25 Å, so its energy depends on where a bond is taken to end. In DFT 1 of its 5 starts didn't stay whole, and the lowest of those became Al(N(CH3)3)* + 2 H*, so this minimum may be a high and short-lived one, whose energy is no guide to how strongly the face binds it.", "rev-vdW-DF2": 2.27, "r²SCAN+rVV10": 2.57, "optB88-vdW": 2.0, "RPBE": 3.91}, {"member": "Rh(111)", "rev-vdW-DF2": -0.99, "r²SCAN+rVV10": -1.16, "optB88-vdW": -1.07, "RPBE": 0.82}, {"member": "RhAl(110)", "rev-vdW-DF2": -0.1, "r²SCAN+rVV10": -0.1, "optB88-vdW": -0.21, "RPBE": 1.48}, {"member": "Ru(0001)", "rev-vdW-DF2": -0.96, "r²SCAN+rVV10": -1.11, "optB88-vdW": -1.02, "RPBE": 0.79}, {"member": "RuAl(100)", "rev-vdW-DF2": 1.35, "r²SCAN+rVV10": 1.49, "optB88-vdW": 1.19, "RPBE": 2.85}, {"member": "RuAl(110)", "rev-vdW-DF2": -0.78, "r²SCAN+rVV10": -0.92, "optB88-vdW": -0.81, "RPBE": 0.85}, {"member": "W(110)", "note": "In DFT 1 of its 5 starts didn't stay whole, and the lowest of those became AlH(N(CH3)3)* + H*, so this minimum may be a high and short-lived one, whose energy is no guide to how strongly the face binds it.", "rev-vdW-DF2": -0.62, "r²SCAN+rVV10": -0.77, "optB88-vdW": -0.7, "RPBE": 0.92}, {"member": "γ-TiAl(110)", "rev-vdW-DF2": 1.02, "r²SCAN+rVV10": 1.1, "optB88-vdW": 0.88, "RPBE": 2.46}, {"member": "η₂-CuAl(001)", "rev-vdW-DF2": 0.9, "r²SCAN+rVV10": 1.07, "optB88-vdW": 0.68, "RPBE": 2.43}, {"member": "θ-CuAl₂(001)", "rev-vdW-DF2": 1.27, "r²SCAN+rVV10": 1.43, "optB88-vdW": 1.11, "RPBE": 2.61}, {"member": "θ-CuAl₂(101)", "rev-vdW-DF2": 1.38, "r²SCAN+rVV10": 1.52, "optB88-vdW": 1.25, "RPBE": 2.81}], "agreement": {"margin": 0.05, "all methods but RPBE": {"on_each_member's_sign": {"agree": 23, "disagree": 1, "too_close_to_tell": 1}, "on_each_pair's_order": {"agree": 278, "disagree": 3, "too_close_to_tell": 19}}, "all methods": {"on_each_member's_sign": {"agree": 14, "disagree": 10, "too_close_to_tell": 1}, "on_each_pair's_order": {"agree": 270, "disagree": 6, "too_close_to_tell": 24}}, "r²SCAN+rVV10 against rev-vdW-DF2": {"on_each_member's_sign": {"agree": 24, "disagree": 0, "too_close_to_tell": 1}, "on_each_pair's_order": {"agree": 280, "disagree": 2, "too_close_to_tell": 18}, "mean_difference": 0.04, "mean_absolute_difference_as_percent_of_the_mean_size": 15.3, "mean_absolute_difference_in_changes_between_members_as_percent_of_their_mean_size": 16.4}, "optB88-vdW against rev-vdW-DF2": {"on_each_member's_sign": {"agree": 23, "disagree": 0, "too_close_to_tell": 2}, "on_each_pair's_order": {"agree": 285, "disagree": 0, "too_close_to_tell": 15}, "mean_difference": -0.122, "mean_absolute_difference_as_percent_of_the_mean_size": 13.6, "mean_absolute_difference_in_changes_between_members_as_percent_of_their_mean_size": 6.1}, "RPBE against rev-vdW-DF2": {"on_each_member's_sign": {"agree": 15, "disagree": 9, "too_close_to_tell": 1}, "on_each_pair's_order": {"agree": 279, "disagree": 2, "too_close_to_tell": 19}, "mean_difference": 1.57, "mean_absolute_difference_as_percent_of_the_mean_size": 175.6, "mean_absolute_difference_in_changes_between_members_as_percent_of_their_mean_size": 14.3}}}]}